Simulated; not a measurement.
{"material": "amorphous SiO₂/largely crystalline HfO₂ with an oxide layer of 50% Ge and 50% Y", "family": "dipole layers between amorphous silica and largely crystalline hafnia", "design": {"dopant": "Y", "codopant": "Ge", "share": 50}, "added_cations_1e14_per_cm2": {"Ge": 3.63, "Y": 3.63}, "method": "Learned potentials made this structure. NEP89 quenched the two films, and PET-MAD relaxed them, and then, with every mass set to 25 u, melted the middle of the stack at 5000 K, held it at 3200 K for 4.5 ps, cooled it to 1400 K in 9 ps and then to 100 K, and relaxed it. r²SCAN at 500 eV (PAW, Γ point, dipole correction) then relaxed it for up to 12 steps, towards 0.12 eV/Å. Atoms tagged 0 stayed where the potentials put them, and those tagged 2 moved as one body. The undoped stacks' and crystalline oxides' values were calculated beforehand in the DFT code, with the same PAW files. A threshold shift is the vacuum step of a blank, which is the same stack with a layer of HfO₂, less this stack's.", "check_against_measurements": "This method missed its check: for six elements, differences between mean shifts were 0.32 V off, where 0.25 was allowed and predicting no change gives 0.44. That supports a large change's direction, and not its size. The other quantities are unchecked. No measured shift was compared for Ge. Measured with Y alone, in other stacks: −0.14 V for 0.1 nm of its oxide, and −0.22 V for 0.7 nm (Zheng et al., IEEE Transactions on Electron Devices, 2022).", "limits": "There is no silicon channel, gate metal or fixed charge, and the layer was put at the interface by hand. The potentials have no explicit long-range electrostatics. PET-MAD's energies favour large dipoles more than r²SCAN's do, so it probably exaggerates differences between layers. The slab's free faces can set its gap. The melt's height is fixed by an assumed volume for each oxide, which the added thickness mostly repeats.", "note": "This is one small glass. Its step scatters from glass to glass by 0.6 to 1.2 V, depending on the layer, so only the mean of many is a prediction. A state's shares are as the DFT code divides it among the atoms, and another division would give other shares.", "zero_of_the_shifts": "The blank only adds HfO₂ to HfO₂, which should shift nothing, yet its vacuum step lies 0.26 ± 0.05 V from that of the stack with no layer, for an unknown cause. So the zero of these shifts is unsure by about that much, and those from the blank were mostly more negative than the measured ones. This layer's mean shift is negative from the blank and positive from the stack with no layer, so the calculation doesn't show which way it moves a threshold.", "threshold_shift_of_all_cells_V": {"mean": -0.162, "standard_error": 0.073, "cells": 127, "mean_from_the_stack_with_no_layer": 0.098}, "r2SCAN": {"vacuum_step_hafnia_less_silica_eV": -2.993, "slab_gap_eV": 2.575, "highest_filled_state_shares": {"Si": 0.03, "O": 0.95, "Hf": 0.0, "Ge": 0.0, "Y": 0.02}, "lowest_empty_state_shares": {"Si": 0.0, "O": 0.39, "Hf": 0.61, "Ge": 0.0, "Y": 0.0}, "threshold_shift_V": 0.688, "largest_force_left_eV_per_angstrom": 0.052, "dopants": {"Ge": {"effective_coordination_number": 3.95, "oxygen_bond_angstrom": 1.755, "share_of_its_oxygens_on_Si": 0.5, "share_of_its_oxygens_on_Hf": 0.31}, "Y": {"effective_coordination_number": 5.26, "oxygen_bond_angstrom": 2.263, "share_of_its_oxygens_on_Si": 0.5, "share_of_its_oxygens_on_Hf": 0.39}}, "Si_O_Si_bridges": 38, "oxygens_on_one_Si": 20, "O_O_bonds": 0}, "structure_from_the_learned_potentials": {"cell_angstrom": [10.5, 10.5, 29.0], "elements": "Si O Si Si Si O O Si O O Si O O O O O Si O Si O O O O Si O Si Si O O O O Si O O O Si Si Si O O O Si Si Si Si O Si O O O O O O Si O O Si O O O O O O O O O Si O O Si O O Hf Hf O O O O Hf O Hf O O O O O O O Hf O O O O Hf Hf O O O Hf Hf O O Hf Hf O O O Hf O O O O O O O Hf Hf O Hf O O O O O O O O Hf O Hf O Hf Hf O O Hf O Hf O Hf O Hf Hf O O Ge O Y O O Ge O O O Ge O Ge O O O Y O O Y O Y", "tags": "0001010000011000011101010110001101000011101101101010110000110100111010112122212111221112112122221221222122112211222122111122111212112112212211111111111111111111111111", "positions_angstrom": [[4.517, 4.554, 6.071], [3.075, 4.313, 6.764], [4.161, 9.939, 6.088], [9.104, 9.931, 15.642], [8.043, 7.101, 6.153], [2.951, 8.331, 13.298], [4.951, 3.144, 5.414], [3.866, 0.668, 8.568], [1.1, 3.578, 8.431], [8.564, 9.489, 8.519], [5.426, 1.963, 6.431], [8.561, 0.301, 10.696], [9.739, 1.867, 12.465], [9.339, 2.092, 8.159], [1.422, 2.11, 6.323], [8.844, 5.83, 5.557], [1.598, 0.598, 6.904], [3.142, 0.337, 12.742], [3.554, 9.73, 13.814], [6.17, 10.376, 9.33], [9.036, 8.365, 6.215], [8.3, 4.308, 13.599], [6.899, 2.22, 6.997], [7.94, 4.858, 15.046], [2.257, 0.732, 8.382], [3.166, 7.565, 11.85], [7.608, 9.852, 9.779], [7.51, 6.721, 7.651], [4.508, 1.939, 7.785], [8.569, 0.456, 6.262], [0.58, 7.319, 16.237], [10.013, 7.143, 15.004], [5.689, 4.797, 7.177], [3.852, 2.75, 12.21], [2.621, 10.382, 5.868], [6.006, 6.187, 7.95], [9.541, 4.578, 6.272], [8.461, 1.982, 6.778], [2.278, 6.196, 12.007], [5.667, 6.37, 9.487], [7.202, 8.498, 10.584], [9.264, 9.726, 7.052], [3.146, 1.486, 11.56], [8.111, 3.386, 17.577], [1.624, 3.633, 6.878], [2.36, 1.892, 15.928], [8.327, 1.19, 12.003], [5.227, 0.574, 5.616], [2.889, 8.372, 10.495], [0.638, 4.596, 6.013], [1.588, 1.879, 11.24], [5.017, 7.252, 7.229], [9.333, 8.611, 14.716], [1.391, 5.478, 13.159], [9.304, 4.631, 7.906], [4.519, 5.859, 5.08], [5.155, 7.275, 5.602], [0.322, 10.137, 7.097], [8.857, 4.557, 18.47], [5.143, 9.78, 14.237], [6.736, 7.377, 5.218], [9.142, 2.185, 18.043], [4.384, 8.617, 5.181], [4.37, 9.854, 7.727], [0.222, 6.503, 13.693], [10.017, 3.348, 10.382], [0.336, 2.803, 11.683], [8.979, 3.137, 5.756], [4.786, 7.435, 11.796], [10.008, 3.449, 8.791], [3.884, 0.796, 10.218], [0.784, 4.08, 12.591], [3.702, 2.83, 22.4], [2.286, 6.146, 19.851], [8.945, 1.419, 21.915], [3.704, 1.458, 23.875], [1.954, 3.948, 22.098], [3.346, 10.434, 19.904], [0.203, 2.833, 22.396], [3.836, 4.152, 16.317], [5.147, 0.609, 19.494], [0.612, 4.48, 16.663], [5.45, 1.419, 21.914], [3.7, 6.717, 23.845], [1.745, 2.08, 18.428], [0.313, 7.739, 20.146], [7.238, 0.11, 19.189], [1.957, 9.204, 22.086], [5.436, 7.0, 19.848], [5.688, 2.058, 14.632], [7.202, 4.278, 23.919], [0.35, 5.209, 19.901], [3.699, 4.275, 23.92], [0.205, 8.088, 22.366], [5.45, 5.426, 23.484], [8.95, 3.945, 22.104], [7.629, 0.251, 13.134], [3.708, 9.514, 23.904], [8.955, 0.163, 23.492], [0.278, 8.379, 18.22], [5.45, 3.946, 22.108], [0.204, 4.278, 23.913], [7.205, 8.084, 22.37], [3.483, 2.593, 17.466], [0.201, 6.718, 23.838], [5.448, 6.673, 21.892], [4.382, 2.532, 19.561], [8.938, 6.122, 19.875], [5.459, 9.202, 22.089], [1.954, 6.677, 21.888], [4.508, 0.775, 17.609], [5.382, 8.838, 18.7], [7.199, 1.46, 23.876], [0.206, 9.515, 23.904], [0.204, 1.459, 23.865], [8.801, 1.254, 19.816], [3.706, 8.085, 22.368], [7.199, 6.718, 23.847], [5.844, 4.039, 19.551], [2.118, 7.256, 18.143], [10.312, 10.313, 19.594], [7.216, 2.598, 20.325], [8.946, 6.674, 21.889], [7.209, 9.514, 23.91], [2.393, 5.17, 14.422], [4.209, 5.287, 20.029], [2.382, 4.576, 18.416], [1.954, 5.426, 23.477], [7.312, 7.92, 20.159], [7.199, 2.831, 22.401], [1.577, 9.972, 17.578], [7.463, 8.78, 18.19], [8.952, 5.425, 23.479], [8.976, 7.353, 18.311], [7.073, 5.397, 20.326], [5.457, 0.163, 23.493], [1.958, 1.421, 21.913], [0.418, 3.752, 18.48], [8.954, 9.203, 22.087], [1.958, 0.164, 23.49], [6.675, 7.946, 16.555], [1.537, 0.77, 19.884], [2.257, 5.562, 16.462], [3.613, 7.739, 20.312], [0.116, 2.405, 20.299], [6.425, 0.535, 14.39], [5.872, 4.779, 12.616], [4.466, 3.759, 13.957], [9.226, 9.522, 17.234], [2.766, 9.831, 15.293], [1.513, 0.404, 16.006], [8.781, 6.176, 15.419], [6.337, 5.314, 15.294], [7.599, 0.068, 15.678], [5.732, 6.475, 16.481], [5.857, 5.879, 18.146], [7.37, 3.992, 12.117], [7.219, 2.334, 11.688], [4.056, 6.987, 16.308], [10.397, 0.42, 15.365], [3.645, 8.973, 17.332], [6.537, 3.212, 17.87], [8.293, 3.632, 16.022], [4.914, 8.55, 9.735], [8.009, 5.038, 10.926], [6.731, 6.631, 11.448]]}, "structure_after_r2SCAN": {"cell_angstrom": [10.5, 10.5, 29.0], "elements": "Si O Si Si Si O O Si O O Si O O O O O Si O Si O O O O Si O Si Si O O O O Si O O O Si Si Si O O O Si Si Si Si O Si O O O O O O Si O O Si O O O O O O O O O Si O O Si O O Hf Hf O O O O Hf O Hf O O O O O O O Hf O O O O Hf Hf O O O Hf Hf O O Hf Hf O O O Hf O O O O O O O Hf Hf O Hf O O O O O O O O Hf O Hf O Hf Hf O O Hf O Hf O Hf O Hf Hf O O Ge O Y O O Ge O O O Ge O Ge O O O Y O O Y O Y", "tags": "0001010000011000011101010110001101000011101101101010110000110100111010112122212111221112112122221221222122112211222122111122111212112112212211111111111111111111111111", "positions_angstrom": [[4.517, 4.554, 6.071], [3.075, 4.313, 6.764], [4.161, 9.939, 6.088], [9.258, 9.538, 15.646], [8.043, 7.101, 6.153], [3.045, 8.089, 13.281], [4.951, 3.144, 5.414], [3.866, 0.668, 8.568], [1.1, 3.578, 8.431], [8.564, 9.489, 8.519], [5.426, 1.963, 6.431], [8.655, 0.147, 10.747], [9.828, 1.724, 12.482], [9.339, 2.092, 8.159], [1.422, 2.11, 6.323], [8.844, 5.83, 5.557], [1.598, 0.598, 6.904], [3.275, 0.116, 12.768], [3.709, 9.46, 13.784], [6.226, 10.33, 9.439], [9.036, 8.365, 6.215], [8.478, 4.124, 13.427], [6.899, 2.22, 6.997], [8.19, 4.485, 14.943], [2.257, 0.732, 8.382], [3.285, 7.371, 11.816], [7.663, 9.757, 9.816], [7.51, 6.721, 7.651], [4.508, 1.939, 7.785], [8.569, 0.456, 6.262], [0.784, 6.969, 16.196], [10.216, 6.797, 14.97], [5.689, 4.797, 7.177], [3.928, 2.531, 12.205], [2.621, 10.382, 5.868], [6.006, 6.187, 7.95], [9.541, 4.578, 6.272], [8.461, 1.982, 6.778], [2.489, 5.947, 11.96], [5.639, 6.331, 9.477], [7.28, 8.364, 10.555], [9.264, 9.726, 7.052], [3.204, 1.267, 11.579], [8.359, 2.861, 17.398], [1.624, 3.633, 6.878], [2.507, 1.488, 15.948], [8.429, 1.01, 12.062], [5.227, 0.574, 5.616], [2.949, 8.211, 10.506], [0.638, 4.596, 6.013], [1.648, 1.636, 11.258], [5.017, 7.252, 7.229], [9.492, 8.243, 14.69], [1.618, 5.212, 13.102], [9.304, 4.631, 7.906], [4.519, 5.859, 5.08], [5.155, 7.275, 5.602], [0.322, 10.137, 7.097], [9.093, 4.008, 18.333], [5.297, 9.489, 14.21], [6.736, 7.377, 5.218], [9.377, 1.648, 17.896], [4.384, 8.617, 5.181], [4.37, 9.854, 7.727], [0.458, 6.226, 13.66], [10.096, 3.228, 10.389], [0.42, 2.614, 11.649], [8.979, 3.137, 5.756], [4.908, 7.346, 11.793], [10.008, 3.449, 8.791], [3.911, 0.626, 10.214], [0.956, 3.85, 12.555], [3.958, 2.148, 22.31], [2.509, 5.572, 19.739], [9.201, 0.737, 21.825], [3.96, 0.775, 23.785], [2.211, 3.266, 22.008], [3.598, 9.835, 19.807], [0.459, 2.151, 22.306], [4.054, 3.709, 16.247], [5.399, 0.03, 19.411], [0.835, 4.066, 16.606], [5.707, 0.737, 21.824], [3.956, 6.035, 23.756], [2.053, 1.578, 18.417], [0.579, 7.109, 20.074], [7.483, -0.47, 19.129], [2.213, 8.522, 21.996], [5.677, 6.424, 19.76], [5.818, 1.725, 14.715], [7.459, 3.596, 23.829], [0.582, 4.6, 19.808], [3.955, 3.593, 23.83], [0.462, 7.406, 22.276], [5.707, 4.744, 23.394], [9.207, 3.263, 22.014], [7.824, 0.033, 13.214], [3.964, 8.832, 23.814], [9.212, -0.519, 23.402], [0.494, 7.859, 18.16], [5.706, 3.263, 22.018], [0.461, 3.596, 23.823], [7.461, 7.402, 22.281], [3.762, 2.111, 17.381], [0.458, 6.035, 23.748], [5.704, 5.99, 21.802], [4.657, 1.959, 19.514], [9.181, 5.528, 19.758], [5.716, 8.52, 21.999], [2.211, 5.995, 21.798], [4.747, 0.244, 17.529], [5.611, 8.294, 18.656], [7.456, 0.778, 23.786], [0.463, 8.833, 23.814], [0.461, 0.777, 23.776], [9.06, 0.693, 19.69], [3.963, 7.403, 22.278], [7.456, 6.036, 23.757], [6.127, 3.456, 19.467], [2.337, 6.724, 18.066], [10.546, 9.709, 19.532], [7.476, 1.979, 20.233], [9.203, 5.992, 21.799], [7.465, 8.832, 23.82], [2.622, 4.857, 14.36], [4.488, 4.706, 19.863], [2.627, 4.023, 18.331], [2.21, 4.744, 23.387], [7.562, 7.301, 20.09], [7.456, 2.149, 22.311], [1.794, 9.521, 17.581], [7.692, 8.225, 18.13], [9.208, 4.743, 23.389], [9.222, 6.818, 18.24], [7.347, 4.779, 20.26], [5.714, -0.519, 23.403], [2.214, 0.739, 21.823], [0.672, 3.198, 18.356], [9.211, 8.52, 21.997], [2.214, -0.519, 23.4], [6.891, 7.531, 16.448], [1.79, 0.173, 19.746], [2.496, 5.109, 16.397], [3.849, 7.128, 20.237], [0.343, 1.79, 20.203], [6.587, 0.223, 14.44], [5.978, 4.596, 12.577], [4.684, 3.462, 13.914], [9.417, 9.038, 17.211], [2.96, 9.478, 15.294], [1.683, -0.019, 16.017], [9.038, 5.771, 15.402], [6.587, 4.876, 15.246], [7.757, -0.318, 15.721], [5.982, 6.042, 16.407], [6.206, 5.418, 18.05], [7.443, 3.803, 12.005], [7.254, 2.104, 11.817], [4.299, 6.53, 16.274], [10.559, 0.031, 15.412], [3.883, 8.518, 17.258], [6.794, 2.677, 17.752], [8.543, 3.187, 15.849], [4.956, 8.538, 9.747], [7.96, 4.78, 10.713], [6.794, 6.466, 11.332]]}, "run_times": ["melt and quench of 2 cells with the learned potential PET-MAD, 64 runs (166 atoms): 2,985 to 5,822 s each on 4 vCPUs (AMD EPYC, Intel Xeon).", "r²SCAN relaxation, 128 runs (166 atoms): 103 to 894 s each on 16 vCPUs (AMD EPYC, Intel Xeon).", "HSE06 single point, 4 runs (166 atoms): 470 to 863 s each on 16 vCPUs (AMD EPYC, Intel Xeon)."]}